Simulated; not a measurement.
{"material": "A free film of polar orthorhombic (Pca2₁) ZrO2 with (010) faces, 6 layers of cations thick, at its crystal's own lattice, with 1 × (O added as a peroxide) on each face of the cell", "series": ["A free film of polar orthorhombic (Pca2₁) ZrO2 with (010) faces, 6 layers of cations thick, at its crystal's own lattice, with both faces ended alike. What changes is the ending.", "A free film of a compound in the phase polar orthorhombic (Pca2₁) with (010) faces, 6 layers of cations thick, at its crystal's own lattice, with 1 × (O added as a peroxide) on each face of the cell. What changes is the compound.", "A free film of ZrO2 with faces that come from the fluorite cube's {100}, 6 layers of cations thick, at its crystal's own lattice, with 1 × (O added as a peroxide) on each face of the cell. What changes is the phase and its face.", "A free film of polar orthorhombic (Pca2₁) ZrO2 with (010) faces, 6 layers of cations thick, at its crystal's own lattice, with n × (O added as a peroxide) on each face of the cell. What changes is the number n."], "method": "Plane-wave PAW DFT in VASP 6.6.1, with static nuclei and a 600 eV cutoff, on a neutral periodic film of Zr12O26 with 14 Å of vacuum and a dipole correction. It was cut from the crystal's r²SCAN+rVV10 structure (indexed on a cell of 5.273, 5.062 and 5.085 Å at 90.0°, 90.0° and 90.0°), with a face of 5.085 × 5.273 Å at 90.0°. Energies are on a 2×2 k-mesh that is shifted off Γ. Levels are on a 2×2 one with Γ, which can miss a band's edge, and so are HSE06's energies, as differences from r²SCAN+rVV10's. One-shot HSE06 is HSE06's energy and levels on r²SCAN+rVV10's orbitals, without self-consistency. There is no vibrational energy, substrate or electrode. The learned potential PET-MAD, with an electrostatic term of ours, relaxed 369 arrangements of a face on 1 cut of the crystal, with the inside held, and then 48 whole films. It also relaxed 1 start made from the forms that like films take at another thickness or strain, in a smaller cell or in a like compound. With steps from PET-MAD, r²SCAN+rVV10 relaxed 2 structures, and this is the lowest that keeps the phase. The others ended +0.06 eV from it. No larger cell was searched, and no other phase unless this film or a like one fell into it. Every atom was free, with no symmetry. The other functionals' values are single points on that structure and on its crystal's. By our own marks, a film keeps its phase if at most a twentieth of its middle layers' bonds break, as few are new, and as vectors they lie within 0.35 Å of the crystal's on average. A bond that moves by over 1.2 Å counts as broken.", "known_errors": ["We have no measured energy for this sort of ending.", "The crystals' ionisation energies in HSE06, one-shot or self-consistent, against 9 from photoemission on oxides and GaN: 7% off on average (our mark is 10%), and 3 are too large in size; the changes between them are 71% off (mark 50%), and 24 of 27 go the right way. This missed our marks.", "A search with twice the effort, from another seed, found a lower form, by over 0.02 J/m², in 3 of 34 films with an ending or moved ions that keep their phase. The largest gain was 0.09 J/m², or 8% of their mean surface energy.", "The records give the forms so found, but a film with no such start may have missed as much.", "In PBEsol, Quantum ESPRESSO's energies for each area differ from VASP's by 1.1% on average, in 82 of our bare films.", "On average over the 319 of our bare ZrO2 films that had both, one-shot HSE06 differs from self-consistent HSE06 by 0.2% in the energy for each area, +0.05 eV (+0.6%) in the ionisation energy and +0.12 eV (+2.4%) in the gap."], "doubts": ["Some of these results are doubtful; see the notes after them."], "thickness_at_the_crystal's_density_nm": 1.52, "r²SCAN+rVV10_phase": "Of the 40 bonds that its middle has as cut, it has broken 0, and it has made 0 new. As vectors they lie 0.09 Å from the crystal's. The coordination there is 6.7. So it keeps its phase.", "energies": {"about": "The film's energy over that of its crystal and the gases, for the area of its two faces, so it's their mean. The cell takes up 1 O2, as free molecules at 0 K.", "surface_energy_J_per_m2": {"r²SCAN+rVV10": 2.114, "r²SCAN": 1.918, "PBEsol": 1.778, "LDA": 1.916, "one-shot HSE06": 1.906, "HSE06": 1.898, "spread_as_percent_of_the_main_value": 16}, "the_compound's_usual_phase": "monoclinic (P2₁/c)", "the_film's_energy_over_that_phase's_crystal_and_the_gases_meV_per_cation": {"r²SCAN+rVV10": 624.4, "r²SCAN": 584.8, "PBEsol": 548.3, "LDA": 574.4, "one-shot HSE06": 594.0, "HSE06": 592.1}, "its_own_crystal's_part_of_that_meV_per_cation": {"r²SCAN+rVV10": 34.8, "r²SCAN": 50.0, "PBEsol": 52.3, "LDA": 40.1, "one-shot HSE06": 62.4, "HSE06": 62.7}, "coverage": "3.73 × (O added as a peroxide) per nm²", "energy_of_the_change_from_the_bare_film_eV": {"for": "each (O added as a peroxide)", "r²SCAN+rVV10": 0.035, "r²SCAN": 0.092, "PBEsol": 0.116, "LDA": -0.023, "one-shot HSE06": 0.264, "HSE06": 0.256, "methods_agree_on_the_sign": "too close to tell"}}, "r²SCAN+rVV10_stress": {"about": "The film's stress beyond its crystal's, as the mean of its two faces. It's positive where a face would shrink, and x is along the cell's first axis.", "surface_stress_N_per_m": {"xx": 3.61, "yy": 4.01, "xy": 3.5}}, "r²SCAN+rVV10_polarisation": {"cations'_mean_shift_against_the_anions_along_x_y_and_the_normal_A": {"in_the_crystal": [-0.289, 0.0, 0.0], "in_the_film's_middle": [-0.272, -0.037, 0.0]}, "about_that_shift": "The film's is the crystal's, plus the mean change in each middle cation's offset from the centre of the 8 anions that are its nearest in the unstrained crystal.", "that_shift_in_the_middle_along_the_crystal's_as_percent_of_it": 94}, "levels_eV": {"the_top's_vacuum_over_the_bottom's": {"r²SCAN+rVV10": 0.0, "r²SCAN": 0.0, "PBEsol": 0.0, "LDA": 0.0, "HSE06": 0.0}, "about_the_edges": "Against the vacuum beside each face. The film's own edges are its last filled and first empty levels, wherever in the film they lie. The crystal's edges are those of the bulk, placed by the mean potential at the middle layers' cations, so they leave out surface states and confinement.", "the_film's_own_edges": {"r²SCAN+rVV10": {"top": {"ionisation_energy": 7.15, "electron_affinity": 3.4}, "bottom": {"ionisation_energy": 7.15, "electron_affinity": 3.4}, "gap": 3.76}, "one-shot HSE06": {"top": {"ionisation_energy": 8.05, "electron_affinity": 2.93}, "bottom": {"ionisation_energy": 8.05, "electron_affinity": 2.93}, "gap": 5.12}, "HSE06": {"top": {"ionisation_energy": 8.04, "electron_affinity": 3.04}, "bottom": {"ionisation_energy": 8.04, "electron_affinity": 3.04}, "gap": 5.0}}, "the_crystal's_edges": {"r²SCAN+rVV10": {"top": {"ionisation_energy": 7.68, "electron_affinity": 3.3}, "bottom": {"ionisation_energy": 7.68, "electron_affinity": 3.3}, "gap": 4.38}, "one-shot HSE06": {"top": {"ionisation_energy": 8.43, "electron_affinity": 2.82}, "bottom": {"ionisation_energy": 8.43, "electron_affinity": 2.82}, "gap": 5.61}, "HSE06": {"top": {"ionisation_energy": 8.45, "electron_affinity": 2.94}, "bottom": {"ionisation_energy": 8.45, "electron_affinity": 2.94}, "gap": 5.51}}, "change_in_the_crystal's_ionisation_energy_from_the_bare_film_as_the_faces'_mean": {"r²SCAN+rVV10": 0.03, "one-shot HSE06": 0.03, "HSE06": 0.04, "methods_agree_on_the_sign": "too close to tell"}, "a_triplet's_energy_over_this_state_in_r²SCAN+rVV10": "about 3.9. "}, "r²SCAN+rVV10_structure": {"about": "Coordinations are Hoppe's effective ones, with their weighted bond lengths. An anion's charge is Bader's, with its hydrogens'. A face's anions are those down to 1.2 Å under its outer layer of cations.", "space_group_within_0.05_A": "Pc", "its_cut_leaves_two_like_faces": true, "the_crystal": {"coordination": 6.8, "bond_A": 2.148, "bader_charge_e": 2.68, "anions": ["4 O on 3 cations at 2.12 Å, -1.33 e", "4 O on 4 cations at 2.19 Å, -1.35 e"]}, "layers_of_cations_from_the_top": {"coordination": [6.0, 6.1, 6.7, 6.7, 6.1, 6.0], "bond_A": [2.134, 2.125, 2.148, 2.148, 2.125, 2.134], "bader_charge_e": [2.62, 2.67, 2.68, 2.68, 2.67, 2.62]}, "spacings_between_them_A": [2.56, 2.697, 2.366, 2.696, 2.56], "their_changes_from_the_crystal's_percent": [8.5, -0.3, 0.3, -0.3, 8.5], "each_face's_anions_and_any_foreign_ones_inside": {"top": ["1 O on 2 cations at 2.04 Å, -1.25 e", "1 O on 3 cations at 2.13 Å, -1.33 e", "1 O on 4 cations at 2.21 Å, -1.35 e", "2 O of a peroxide on 2 cations at 2.23 Å, -0.69 e"], "bottom": ["1 O on 2 cations at 2.04 Å, -1.25 e", "1 O on 3 cations at 2.13 Å, -1.33 e", "1 O on 4 cations at 2.21 Å, -1.35 e", "2 O of a peroxide on 2 cations at 2.23 Å, -0.69 e"]}, "cell_A": [[5.085, 0.0, 0.0], [0.0, 5.273, 0.0], [0.0, 0.0, 29.1]], "fractional_positions": {"O": "0.8614 0.2696 0.7591; 0.0728 0.0737 0.7582; 0.4674 0.6914 0.7493; 0.9826 0.6690 0.6879; 0.4802 0.2466 0.6865; 0.9679 0.1682 0.6716; 0.5190 0.7647 0.6604; 0.1122 0.3852 0.6008; 0.5942 0.1537 0.5973; 0.0933 0.8670 0.5767; 0.6116 0.6374 0.5739; 0.9996 0.2337 0.5066; 0.4956 0.2708 0.5063; 0.4956 0.7708 0.4937; 0.9996 0.7337 0.4934; 0.6115 0.1374 0.4261; 0.0932 0.3670 0.4233; 0.5940 0.6537 0.4027; 0.1120 0.8853 0.3992; 0.5189 0.2648 0.3396; 0.9677 0.6683 0.3284; 0.4800 0.7467 0.3135; 0.9824 0.1690 0.3121; 0.4671 0.1914 0.2507; 0.0724 0.5738 0.2417; 0.8610 0.7697 0.2409", "Zr": "0.2099 0.4348 0.7257; 0.7223 0.9416 0.7169; 0.7500 0.4618 0.6347; 0.2619 0.0214 0.6319; 0.2492 0.5301 0.5412; 0.7443 0.9689 0.5401; 0.7442 0.4689 0.4599; 0.2491 0.0301 0.4588; 0.2617 0.5215 0.3681; 0.7498 0.9618 0.3653; 0.7220 0.4417 0.2831; 0.2096 0.9348 0.2743"}}, "notes_on_the_results": {"doubts": ["The bare film that its change counts from is only metastable, 0.37 J/m² over one that has left the phase, in r²SCAN+rVV10."]}, "run_times": ["a crystal's r²SCAN+rVV10 relaxation in VASP, with steps from PET-MAD, 2 runs (12 atoms): 274 to 1,361 s each on 16 vCPUs (AMD EPYC).", "a search of the faces with the learned potential PET-MAD, 5 runs (36 to 38 atoms): 106 to 364 s each on 16 vCPUs (AMD EPYC, Intel Xeon).", "a film's r²SCAN+rVV10 relaxation in VASP, with steps from PET-MAD, 7 runs (36 to 38 atoms): 322 to 1,279 s each on 16 vCPUs (AMD EPYC, Intel Xeon).", "relaxations with the learned potential PET-MAD, 9 runs (36 to 38 atoms): 21 to 85 s each on 8 vCPUs (AMD EPYC, Intel Xeon).", "a film's single points in VASP, in r²SCAN+rVV10, r²SCAN, PBEsol and the LDA, with Bader's charges by critic2, 2 runs (36 to 38 atoms): 494 to 562 s each on 16 vCPUs (AMD EPYC, Intel Xeon).", "a film's r²SCAN+rVV10 single point in VASP, as a triplet (38 atoms): 1,956 s on 16 vCPUs (Intel Xeon).", "a film's one-shot HSE06 single point in VASP, after one in r²SCAN+rVV10, 2 runs (36 to 38 atoms): 336 to 342 s each on 16 vCPUs (Intel Xeon).", "a film's HSE06 single point in VASP, after one in r²SCAN+rVV10, 2 runs (36 to 38 atoms): 1,676 to 1,712 s each on 32 vCPUs (AMD EPYC).", "a crystal's single points in VASP, in r²SCAN+rVV10, r²SCAN, PBEsol and the LDA, with Bader's charges by critic2 (12 atoms): 230 s on 8 vCPUs (AMD EPYC).", "a crystal's one-shot HSE06 single point in VASP, after one in r²SCAN+rVV10, 3 runs (12 atoms): 86 to 197 s each on 8 vCPUs (AMD EPYC).", "a crystal's HSE06 single point in VASP, after one in r²SCAN+rVV10 (12 atoms): 710 s on 16 vCPUs (Intel Xeon).", "a crystal's single points in VASP, in r²SCAN+rVV10, r²SCAN, PBEsol and the LDA, with Bader's charges by critic2, 2 runs (12 atoms): 179 to 240 s each on 16 vCPUs (AMD EPYC).", "a crystal's HSE06 single point in VASP, after one in r²SCAN+rVV10, 2 runs (12 atoms): 1,148 to 1,197 s each on 32 vCPUs (AMD EPYC).", "a molecule's r²SCAN+rVV10 relaxation in VASP, with steps from PET-MAD, and its single points in the other functionals (2 atoms): 832 s on 16 vCPUs (AMD EPYC)."]}